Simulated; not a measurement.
{"material": "amorphous Nb₀.₆Y₀.₄O₁.₈N₀.₂ on 4H-SiC", "family": "amorphous insulators on GaN and silicon carbide", "design": {"channel": "4H-SiC", "host": "Nb", "guest": "Y", "share": 0.4, "nitrogen": 0.1}, "what": "one periodic stack of amorphous Nb₀.₆Y₀.₄O₁.₈N₀.₂ and 4H-SiC(0001), with two interfaces", "formula": "Nb19Y13C120H24N8O67Si120", "method": "Quenched from the melt with the learned potential PET-MAD, and partly relaxed in r²SCAN with the channel's inner planes held. The barriers use this stack's line-up, HSE06 edges for the channel, and dielectric-dependent PBE0 edges for the vibrating glass. The channel is two mirrored halves, whose backs are capped with hydrogen and face each other across a gap.", "check_against_measurements": {"summary": "Barriers for holes were compared with 18 photoemission values from three groups, mostly of simple oxides on GaN. A change of insulator within one group's values was 0.63 eV off, against 1.03 eV for predicting no change, but among the metal oxides alone it was hardly better than predicting no change. Barriers for electrons failed the same check (1.6 eV off, no better than no change), and oxynitrides, the interface's own dipole and the other properties are unchecked.", "properties": {"barrier for holes": {"bar": "missed, with an error in a change of 0.63 eV, where 0.5 was allowed and predicting no change gives 1.03", "least_change_taken_as_resolved": "0.65 eV"}}, "failed": {"barrier for electrons": "an error in a change of 1.63 eV, against a bar of 0.50 and 1.60 for predicting no change"}}, "known_limit": "Against 12 measured cases on GaN and SiC, ten of this method's conduction edges were within about 0.8 eV, as often high as low. MgO's was about 3 eV too low, and that of an oxide of Al and Ti 1.5 eV too high. So a change in the barrier for electrons between insulators was no better than predicting none.", "caveats": ["By our own rule, a cell is partly crystallised if its cations' strongest Bragg peak is over half a perfect crystal's. Glassy ones have 0.15 to 0.4 of it, and some lie between.", "The hybrid's gaps of these glasses can miss those of real films by about 2 eV either way. Silica's is 9.9 eV against a measured 8.9 (Afanas'ev and Stesmans, 2000), and MgO's barriers on GaN are 2.3 eV for holes and 0.1 for electrons, against a measured 1.2 and 2.8 (Supardan and colleagues, 2019)."], "quench_ps": 13.8, "partly_crystallised": false, "strongest_bragg_peak_of_the_cations": 0.322, "barriers_ev": {"electrons": -0.79, "holes": 2.272}, "r2scan_gap_at_one_k_point_ev": 1.051, "largest_force_left_ev_angstrom": 1.131, "structure_from_learned_potential": {"lattice_angstrom": [[9.228, 5.328, 0.0], [-9.228, 5.328, 0.0], [0.0, 0.0, 46.127]], "sites_fractional": [["Si", 0.9968, 0.5015, 0.5939], ["Si", 0.1689, 0.8376, 0.5936], ["Si", 0.0021, 0.0052, 0.594], ["Si", 0.1711, 0.3425, 0.5934], ["Si", 0.3357, 0.6696, 0.5957], ["Si", 0.3327, 0.1693, 0.5926], ["Si", 0.5007, 0.5051, 0.5939], ["Si", 0.6693, 0.8383, 0.5965], ["Si", 0.4992, 0.0025, 0.5943], ["Si", 0.6628, 0.3373, 0.5928], ["Si", 0.8345, 0.6732, 0.5953], ["Si", 0.8329, 0.1711, 0.5947], ["C", 0.1671, 0.6671, 0.5815], ["C", 0.3345, 0.0031, 0.5796], ["C", 0.1671, 0.1714, 0.5804], ["C", 0.3361, 0.5068, 0.58], ["C", 0.5015, 0.8359, 0.5818], ["C", 0.4984, 0.3366, 0.5797], ["C", 0.6688, 0.6726, 0.5811], ["C", 0.834, 0.0047, 0.5813], ["C", 0.6668, 0.1705, 0.5807], ["C", 0.8319, 0.5042, 0.5807], ["C", 0.0011, 0.8377, 0.5806], ["C", 0.9991, 0.3364, 0.5806], ["Si", 0.1669, 0.6663, 0.54], ["Si", 0.3335, 0.0004, 0.5393], ["Si", 0.1665, 0.1671, 0.5395], ["Si", 0.334, 0.5017, 0.5395], ["Si", 0.5003, 0.8332, 0.5403], ["Si", 0.4997, 0.3339, 0.5392], ["Si", 0.6673, 0.6682, 0.5401], ["Si", 0.833, 0.0005, 0.54], ["Si", 0.6667, 0.167, 0.5396], ["Si", 0.8331, 0.5011, 0.5396], ["Si", 0.9998, 0.834, 0.5397], ["Si", 0.9995, 0.3337, 0.5396], ["C", 0.1667, 0.5, 0.526], ["C", 0.3333, 0.8333, 0.526], ["C", 0.1667, 1.0, 0.526], ["C", 0.3333, 0.3333, 0.526], ["C", 0.5, 0.6667, 0.526], ["C", 0.5, 0.1667, 0.526], ["C", 0.6667, 0.5, 0.526], ["C", 0.8333, 0.8333, 0.526], ["C", 0.6667, 1.0, 0.526], ["C", 0.8333, 0.3333, 0.526], ["C", 0.0, 0.6667, 0.526], ["C", 0.0, 0.1667, 0.526], ["Si", 0.1667, 0.5, 0.4849], ["Si", 0.3333, 0.8333, 0.4849], ["Si", 0.1667, 1.0, 0.4849], ["Si", 0.3333, 0.3333, 0.4849], ["Si", 0.5, 0.6667, 0.4849], ["Si", 0.5, 0.1667, 0.4849], ["Si", 0.6667, 0.5, 0.4849], ["Si", 0.8333, 0.8333, 0.4849], ["Si", 0.6667, 1.0, 0.4849], ["Si", 0.8333, 0.3333, 0.4849], ["Si", 0.0, 0.6667, 0.4849], ["Si", 0.0, 0.1667, 0.4849], ["C", 0.1667, 0.6667, 0.4713], ["C", 0.3333, 0.0, 0.4713], ["C", 0.1667, 0.1667, 0.4713], ["C", 0.3333, 0.5, 0.4713], ["C", 0.5, 0.8333, 0.4713], ["C", 0.5, 0.3333, 0.4713], ["C", 0.6667, 0.6667, 0.4713], ["C", 0.8333, 0.0, 0.4713], ["C", 0.6667, 0.1667, 0.4713], ["C", 0.8333, 0.5, 0.4713], ["C", 0.0, 0.8333, 0.4713], ["C", 0.0, 0.3333, 0.4713], ["Si", 0.1667, 0.6667, 0.4303], ["Si", 0.3333, 0.0, 0.4303], ["Si", 0.1667, 0.1667, 0.4303], ["Si", 0.3333, 0.5, 0.4303], ["Si", 0.5, 0.8333, 0.4303], ["Si", 0.5, 0.3333, 0.4303], ["Si", 0.6667, 0.6667, 0.4303], ["Si", 0.8333, 0.0, 0.4303], ["Si", 0.6667, 0.1667, 0.4303], ["Si", 0.8333, 0.5, 0.4303], ["Si", 0.0, 0.8333, 0.4303], ["Si", 0.0, 0.3333, 0.4303], ["C", 1.0, 0.5, 0.4168], ["C", 0.1667, 0.8333, 0.4168], ["C", 0.0, 0.0, 0.4168], ["C", 0.1667, 0.3333, 0.4168], ["C", 0.3333, 0.6667, 0.4168], ["C", 0.3333, 0.1667, 0.4168], ["C", 0.5, 0.5, 0.4168], ["C", 0.6667, 0.8333, 0.4168], ["C", 0.5, 1.0, 0.4168], ["C", 0.6667, 0.3333, 0.4168], ["C", 0.8333, 0.6667, 0.4168], ["C", 0.8333, 0.1667, 0.4168], ["Si", 1.0, 0.5, 0.3758], ["Si", 0.1667, 0.8333, 0.3758], ["Si", 0.0, 0.0, 0.3758], ["Si", 0.1667, 0.3333, 0.3758], ["Si", 0.3333, 0.6667, 0.3758], ["Si", 0.3333, 0.1667, 0.3758], ["Si", 0.5, 0.5, 0.3758], ["Si", 0.6667, 0.8333, 0.3758], ["Si", 0.5, 1.0, 0.3758], ["Si", 0.6667, 0.3333, 0.3758], ["Si", 0.8333, 0.6667, 0.3758], ["Si", 0.8333, 0.1667, 0.3758], ["C", 0.1667, 0.6667, 0.3621], ["C", 0.3333, 0.0, 0.3621], ["C", 0.1667, 0.1667, 0.3621], ["C", 0.3333, 0.5, 0.3621], ["C", 0.5, 0.8333, 0.3621], ["C", 0.5, 0.3333, 0.3621], ["C", 0.6667, 0.6667, 0.3621], ["C", 0.8333, 0.0, 0.3621], ["C", 0.6667, 0.1667, 0.3621], ["C", 0.8333, 0.5, 0.3621], ["C", 0.0, 0.8333, 0.3621], ["C", 0.0, 0.3333, 0.3621], ["H", 0.1667, 0.6667, 0.3389], ["H", 0.3333, 0.0, 0.3389], ["H", 0.1667, 0.1667, 0.3389], ["H", 0.3333, 0.5, 0.3389], ["H", 0.5, 0.8333, 0.3389], ["H", 0.5, 0.3333, 0.3389], ["H", 0.6667, 0.6667, 0.3389], ["H", 0.8333, 0.0, 0.3389], ["H", 0.6667, 0.1667, 0.3389], ["H", 0.8333, 0.5, 0.3389], ["H", 0.0, 0.8333, 0.3389], ["H", 0.0, 0.3333, 0.3389], ["Si", 0.992, 0.4987, 0.0015], ["Si", 0.1632, 0.8334, 0.9987], ["Si", 0.9935, 0.0017, 0.0011], ["Si", 0.1651, 0.3333, 0.0], ["Si", 0.3315, 0.6634, 0.9994], ["Si", 0.3266, 0.1632, 0.9993], ["Si", 0.5044, 0.5001, 0.9996], ["Si", 0.6647, 0.8304, 0.9986], ["Si", 0.4982, 0.9952, 0.9991], ["Si", 0.6605, 0.3278, 0.0012], ["Si", 0.8327, 0.6688, 0.0016], ["Si", 0.8321, 0.17, 0.9994], ["C", 0.1633, 0.6661, 0.0128], ["C", 0.3311, 0.9976, 0.0127], ["C", 0.1635, 0.1667, 0.0138], ["C", 0.3347, 0.4983, 0.0127], ["C", 0.4982, 0.83, 0.0129], ["C", 0.4951, 0.33, 0.0133], ["C", 0.6659, 0.6673, 0.0141], ["C", 0.827, 0.0007, 0.0135], ["C", 0.664, 0.1635, 0.0138], ["C", 0.8265, 0.498, 0.0145], ["C", 0.9998, 0.8354, 0.0138], ["C", 0.9987, 0.3343, 0.0136], ["Si", 0.1665, 0.6672, 0.0542], ["Si", 0.3329, 0.9993, 0.054], ["Si", 0.1664, 0.1669, 0.0546], ["Si", 0.3339, 0.4997, 0.0542], ["Si", 0.5, 0.8329, 0.0541], ["Si", 0.4989, 0.3327, 0.0544], ["Si", 0.6663, 0.667, 0.0547], ["Si", 0.8316, 0.0001, 0.0544], ["Si", 0.6662, 0.1656, 0.0546], ["Si", 0.8319, 0.4996, 0.0551], ["Si", 0.0005, 0.8339, 0.0546], ["Si", 0.9998, 0.3331, 0.0546], ["C", 0.1667, 0.5, 0.0681], ["C", 0.3333, 0.8333, 0.0681], ["C", 0.1667, 1.0, 0.0681], ["C", 0.3333, 0.3333, 0.0681], ["C", 0.5, 0.6667, 0.0681], ["C", 0.5, 0.1667, 0.0681], ["C", 0.6667, 0.5, 0.0681], ["C", 0.8333, 0.8333, 0.0681], ["C", 0.6667, 1.0, 0.0681], ["C", 0.8333, 0.3333, 0.0681], ["C", 0.0, 0.6667, 0.0681], ["C", 0.0, 0.1667, 0.0681], ["Si", 0.1667, 0.5, 0.1092], ["Si", 0.3333, 0.8333, 0.1092], ["Si", 0.1667, 1.0, 0.1092], ["Si", 0.3333, 0.3333, 0.1092], ["Si", 0.5, 0.6667, 0.1092], ["Si", 0.5, 0.1667, 0.1092], ["Si", 0.6667, 0.5, 0.1092], ["Si", 0.8333, 0.8333, 0.1092], ["Si", 0.6667, 1.0, 0.1092], ["Si", 0.8333, 0.3333, 0.1092], ["Si", 0.0, 0.6667, 0.1092], ["Si", 0.0, 0.1667, 0.1092], ["C", 0.1667, 0.6667, 0.1228], ["C", 0.3333, 0.0, 0.1228], ["C", 0.1667, 0.1667, 0.1228], ["C", 0.3333, 0.5, 0.1228], ["C", 0.5, 0.8333, 0.1228], ["C", 0.5, 0.3333, 0.1228], ["C", 0.6667, 0.6667, 0.1228], ["C", 0.8333, 0.0, 0.1228], ["C", 0.6667, 0.1667, 0.1228], ["C", 0.8333, 0.5, 0.1228], ["C", 0.0, 0.8333, 0.1228], ["C", 0.0, 0.3333, 0.1228], ["Si", 0.1667, 0.6667, 0.1638], ["Si", 0.3333, 0.0, 0.1638], ["Si", 0.1667, 0.1667, 0.1638], ["Si", 0.3333, 0.5, 0.1638], ["Si", 0.5, 0.8333, 0.1638], ["Si", 0.5, 0.3333, 0.1638], ["Si", 0.6667, 0.6667, 0.1638], ["Si", 0.8333, 0.0, 0.1638], ["Si", 0.6667, 0.1667, 0.1638], ["Si", 0.8333, 0.5, 0.1638], ["Si", 0.0, 0.8333, 0.1638], ["Si", 0.0, 0.3333, 0.1638], ["C", 1.0, 0.5, 0.1773], ["C", 0.1667, 0.8333, 0.1773], ["C", 0.0, 0.0, 0.1773], ["C", 0.1667, 0.3333, 0.1773], ["C", 0.3333, 0.6667, 0.1773], ["C", 0.3333, 0.1667, 0.1773], ["C", 0.5, 0.5, 0.1773], ["C", 0.6667, 0.8333, 0.1773], ["C", 0.5, 1.0, 0.1773], ["C", 0.6667, 0.3333, 0.1773], ["C", 0.8333, 0.6667, 0.1773], ["C", 0.8333, 0.1667, 0.1773], ["Si", 1.0, 0.5, 0.2183], ["Si", 0.1667, 0.8333, 0.2183], ["Si", 0.0, 0.0, 0.2183], ["Si", 0.1667, 0.3333, 0.2183], ["Si", 0.3333, 0.6667, 0.2183], ["Si", 0.3333, 0.1667, 0.2183], ["Si", 0.5, 0.5, 0.2183], ["Si", 0.6667, 0.8333, 0.2183], ["Si", 0.5, 1.0, 0.2183], ["Si", 0.6667, 0.3333, 0.2183], ["Si", 0.8333, 0.6667, 0.2183], ["Si", 0.8333, 0.1667, 0.2183], ["C", 0.1667, 0.6667, 0.232], ["C", 0.3333, 0.0, 0.232], ["C", 0.1667, 0.1667, 0.232], ["C", 0.3333, 0.5, 0.232], ["C", 0.5, 0.8333, 0.232], ["C", 0.5, 0.3333, 0.232], ["C", 0.6667, 0.6667, 0.232], ["C", 0.8333, 0.0, 0.232], ["C", 0.6667, 0.1667, 0.232], ["C", 0.8333, 0.5, 0.232], ["C", 0.0, 0.8333, 0.232], ["C", 0.0, 0.3333, 0.232], ["H", 0.1667, 0.6667, 0.2552], ["H", 0.3333, 0.0, 0.2552], ["H", 0.1667, 0.1667, 0.2552], ["H", 0.3333, 0.5, 0.2552], ["H", 0.5, 0.8333, 0.2552], ["H", 0.5, 0.3333, 0.2552], ["H", 0.6667, 0.6667, 0.2552], ["H", 0.8333, 0.0, 0.2552], ["H", 0.6667, 0.1667, 0.2552], ["H", 0.8333, 0.5, 0.2552], ["H", 0.0, 0.8333, 0.2552], ["H", 0.0, 0.3333, 0.2552], ["N", 0.2583, 0.4099, 0.9022], ["Nb", 0.8096, 0.3554, 0.6567], ["N", 0.5466, 0.2631, 0.8203], ["Y", 0.1648, 0.6499, 0.9386], ["O", 0.1762, 0.356, 0.628], ["O", 0.7052, 0.6349, 0.8607], ["O", 0.445, 0.4045, 0.7413], ["Nb", 0.562, 0.5792, 0.7627], ["N", 0.4967, 0.0121, 0.6314], ["O", 0.6697, 0.8224, 0.9629], ["N", 0.8416, 0.691, 0.6329], ["O", 0.6351, 0.1974, 0.6744], ["O", 0.0272, 0.7732, 0.735], ["O", 0.2691, 0.0399, 0.9074], ["Nb", 0.4388, 0.1149, 0.655], ["N", 0.9971, 0.4097, 0.917], ["O", 0.2225, 0.0999, 0.7253], ["O", 0.3932, 0.5777, 0.8496], ["Nb", 0.0376, 0.3348, 0.7807], ["O", 0.0025, 0.0124, 0.63], ["O", 0.5547, 0.6252, 0.9104], ["O", 0.3679, 0.8366, 0.8052], ["O", 0.2259, 0.0072, 0.8215], ["Nb", 0.3245, 0.3281, 0.7082], ["O", 0.8682, 0.0221, 0.6859], ["O", 0.3258, 0.2498, 0.8616], ["Nb", 0.3857, 0.5983, 0.8903], ["O", 0.8355, 0.6759, 0.966], ["O", 0.1243, 0.2679, 0.7025], ["Y", 0.0647, 0.9463, 0.9332], ["O", 0.1736, 0.8382, 0.6282], ["O", 0.9634, 0.7193, 0.8055], ["O", 0.5247, 0.5541, 0.8022], ["O", 0.9872, 0.1079, 0.9139], ["O", 0.2284, 0.3952, 0.7818], ["O", 0.7174, 0.0986, 0.7214], ["O", 0.3223, 0.6537, 0.9645], ["Y", 0.9499, 0.597, 0.7664], ["Nb", 0.203, 0.9253, 0.7162], ["O", 0.0273, 0.8737, 0.6847], ["O", 0.502, 0.9924, 0.9636], ["O", 0.0046, 0.9579, 0.7743], ["O", 0.3161, 0.9676, 0.6806], ["Nb", 0.9141, 0.2309, 0.72], ["O", 0.7368, 0.7231, 0.7507], ["O", 0.1836, 0.6341, 0.6858], ["O", 0.3085, 0.7124, 0.9008], ["Nb", 0.7863, 0.0399, 0.8122], ["Y", 0.9015, 0.8923, 0.7249], ["O", 0.5402, 0.5098, 0.9642], ["Y", 0.6059, 0.5131, 0.6664], ["Nb", 0.3556, 0.6575, 0.6735], ["O", 0.3346, 0.1653, 0.6284], ["Nb", 0.4403, 0.0203, 0.8198], ["O", 0.978, 0.1684, 0.7513], ["O", 0.9291, 0.3095, 0.6801], ["O", 0.8487, 0.7895, 0.914], ["O", 0.5146, 0.0879, 0.7756], ["Y", 0.0457, 0.701, 0.6608], ["O", 0.1596, 0.3334, 0.9643], ["N", 0.6905, 0.8516, 0.6341], ["Nb", 0.8126, 0.8259, 0.8706], ["O", 0.7405, 0.4771, 0.9203], ["O", 0.3191, 0.8836, 0.738], ["O", 0.9707, 0.4924, 0.6301], ["O", 0.8191, 0.5023, 0.6781], ["O", 0.4586, 0.6816, 0.7602], ["N", 0.8399, 0.9067, 0.8292], ["O", 0.4338, 0.2826, 0.6829], ["O", 0.5034, 0.507, 0.6284], ["O", 0.6275, 0.0414, 0.8301], ["Nb", 0.248, 0.0572, 0.8664], ["O", 0.3171, 0.1534, 0.9641], ["O", 0.7331, 0.7285, 0.6883], ["O", 0.0378, 0.9287, 0.8676], ["O", 0.833, 0.1815, 0.6311], ["O", 0.984, 0.2011, 0.8124], ["Y", 0.6616, 0.0008, 0.6673], ["O", 0.8371, 0.1878, 0.9632], ["Nb", 0.0156, 0.9077, 0.8101], ["Y", 0.5291, 0.9153, 0.7463], ["O", 0.3432, 0.671, 0.632], ["O", 0.7056, 0.9013, 0.8852], ["O", 0.6875, 0.1767, 0.9173], ["O", 0.9584, 0.3969, 0.7418], ["O", 0.1528, 0.8286, 0.9621], ["Y", 0.4667, 0.1304, 0.9365], ["O", 0.9692, 0.4962, 0.9662], ["O", 0.4933, 0.8245, 0.6934], ["O", 0.655, 0.3381, 0.6291], ["O", 0.9802, 0.008, 0.9665], ["N", 0.3906, 0.5088, 0.6885], ["Y", 0.7503, 0.9958, 0.9313], ["O", 0.71, 0.9637, 0.7776], ["O", 0.0936, 0.5332, 0.7911], ["O", 0.655, 0.312, 0.9656], ["Nb", 0.8153, 0.3512, 0.9357], ["Y", 0.0419, 0.2014, 0.6573], ["Nb", 0.6443, 0.2847, 0.7861], ["O", 0.3956, 0.0072, 0.8604], ["Nb", 0.6917, 0.6133, 0.936], ["O", 0.7032, 0.4688, 0.7685], ["Y", 0.3313, 0.6137, 0.8033], ["Nb", 0.0955, 0.3041, 0.9252], ["O", 0.8166, 0.2861, 0.7924], ["Y", 0.5167, 0.4426, 0.8416], ["Nb", 0.8409, 0.8406, 0.6554]]}, "structure_after_r2scan": {"lattice_angstrom": [[9.228, 5.328, 0.0], [-9.228, 5.328, 0.0], [0.0, 0.0, 46.127]], "sites_fractional": [["Si", 0.9973, 0.4961, 0.5937], ["Si", 0.1687, 0.8332, 0.5936], ["Si", 0.0029, 0.0002, 0.5934], ["Si", 0.1718, 0.3385, 0.594], ["Si", 0.3353, 0.6652, 0.5936], ["Si", 0.3345, 0.165, 0.5933], ["Si", 0.5007, 0.5017, 0.5944], ["Si", 0.6707, 0.8333, 0.5954], ["Si", 0.5005, 0.998, 0.5937], ["Si", 0.6644, 0.3329, 0.5935], ["Si", 0.8351, 0.6671, 0.5945], ["Si", 0.8348, 0.1666, 0.5943], ["C", 0.166, 0.6633, 0.581], ["C", 0.335, 0.9995, 0.5798], ["C", 0.169, 0.1682, 0.5808], ["C", 0.336, 0.5014, 0.5798], ["C", 0.5026, 0.8326, 0.5811], ["C", 0.4997, 0.3334, 0.5805], ["C", 0.6685, 0.6671, 0.5808], ["C", 0.8353, 0.0011, 0.5808], ["C", 0.6682, 0.1672, 0.5809], ["C", 0.8323, 0.4988, 0.5806], ["C", 0.0016, 0.8335, 0.5802], ["C", 0.0009, 0.3326, 0.5807], ["Si", 0.1663, 0.6655, 0.5397], ["Si", 0.3336, 0.9999, 0.5393], ["Si", 0.167, 0.1668, 0.5396], ["Si", 0.3339, 0.5005, 0.5394], ["Si", 0.5006, 0.8329, 0.5398], ["Si", 0.5, 0.3334, 0.5395], ["Si", 0.667, 0.6671, 0.5399], ["Si", 0.8333, 1.0, 0.5398], ["Si", 0.667, 0.1668, 0.5396], ["Si", 0.8328, 0.4998, 0.5395], ["Si", 0.9999, 0.8333, 0.5396], ["Si", 1.0, 0.3331, 0.5396], ["C", 0.1667, 0.5, 0.526], ["C", 0.3333, 0.8333, 0.526], ["C", 0.1667, 1.0, 0.526], ["C", 0.3333, 0.3333, 0.526], ["C", 0.5, 0.6667, 0.526], ["C", 0.5, 0.1667, 0.526], ["C", 0.6667, 0.5, 0.526], ["C", 0.8333, 0.8333, 0.526], ["C", 0.6667, 1.0, 0.526], ["C", 0.8333, 0.3333, 0.526], ["C", 0.0, 0.6667, 0.526], ["C", 0.0, 0.1667, 0.526], ["Si", 0.1667, 0.5, 0.4849], ["Si", 0.3333, 0.8333, 0.4849], ["Si", 0.1667, 1.0, 0.4849], ["Si", 0.3333, 0.3333, 0.4849], ["Si", 0.5, 0.6667, 0.4849], ["Si", 0.5, 0.1667, 0.4849], ["Si", 0.6667, 0.5, 0.4849], ["Si", 0.8333, 0.8333, 0.4849], ["Si", 0.6667, 1.0, 0.4849], ["Si", 0.8333, 0.3333, 0.4849], ["Si", 0.0, 0.6667, 0.4849], ["Si", 0.0, 0.1667, 0.4849], ["C", 0.1667, 0.6667, 0.4713], ["C", 0.3333, 0.0, 0.4713], ["C", 0.1667, 0.1667, 0.4713], ["C", 0.3333, 0.5, 0.4713], ["C", 0.5, 0.8333, 0.4713], ["C", 0.5, 0.3333, 0.4713], ["C", 0.6667, 0.6667, 0.4713], ["C", 0.8333, 0.0, 0.4713], ["C", 0.6667, 0.1667, 0.4713], ["C", 0.8333, 0.5, 0.4713], ["C", 0.0, 0.8333, 0.4713], ["C", 0.0, 0.3333, 0.4713], ["Si", 0.1667, 0.6667, 0.4303], ["Si", 0.3333, 0.0, 0.4303], ["Si", 0.1667, 0.1667, 0.4303], ["Si", 0.3333, 0.5, 0.4303], ["Si", 0.5, 0.8333, 0.4303], ["Si", 0.5, 0.3333, 0.4303], ["Si", 0.6667, 0.6667, 0.4303], ["Si", 0.8333, 0.0, 0.4303], ["Si", 0.6667, 0.1667, 0.4303], ["Si", 0.8333, 0.5, 0.4303], ["Si", 0.0, 0.8333, 0.4303], ["Si", 0.0, 0.3333, 0.4303], ["C", 1.0, 0.5, 0.4168], ["C", 0.1667, 0.8333, 0.4168], ["C", 0.0, 0.0, 0.4168], ["C", 0.1667, 0.3333, 0.4168], ["C", 0.3333, 0.6667, 0.4168], ["C", 0.3333, 0.1667, 0.4168], ["C", 0.5, 0.5, 0.4168], ["C", 0.6667, 0.8333, 0.4168], ["C", 0.5, 1.0, 0.4168], ["C", 0.6667, 0.3333, 0.4168], ["C", 0.8333, 0.6667, 0.4168], ["C", 0.8333, 0.1667, 0.4168], ["Si", 1.0, 0.5, 0.3758], ["Si", 0.1667, 0.8333, 0.3758], ["Si", 0.0, 0.0, 0.3758], ["Si", 0.1667, 0.3333, 0.3758], ["Si", 0.3333, 0.6667, 0.3758], ["Si", 0.3333, 0.1667, 0.3758], ["Si", 0.5, 0.5, 0.3758], ["Si", 0.6667, 0.8333, 0.3758], ["Si", 0.5, 1.0, 0.3758], ["Si", 0.6667, 0.3333, 0.3758], ["Si", 0.8333, 0.6667, 0.3758], ["Si", 0.8333, 0.1667, 0.3758], ["C", 0.1667, 0.6667, 0.3621], ["C", 0.3333, 0.0, 0.3621], ["C", 0.1667, 0.1667, 0.3621], ["C", 0.3333, 0.5, 0.3621], ["C", 0.5, 0.8333, 0.3621], ["C", 0.5, 0.3333, 0.3621], ["C", 0.6667, 0.6667, 0.3621], ["C", 0.8333, 0.0, 0.3621], ["C", 0.6667, 0.1667, 0.3621], ["C", 0.8333, 0.5, 0.3621], ["C", 0.0, 0.8333, 0.3621], ["C", 0.0, 0.3333, 0.3621], ["H", 0.1667, 0.6667, 0.3389], ["H", 0.3333, 0.0, 0.3389], ["H", 0.1667, 0.1667, 0.3389], ["H", 0.3333, 0.5, 0.3389], ["H", 0.5, 0.8333, 0.3389], ["H", 0.5, 0.3333, 0.3389], ["H", 0.6667, 0.6667, 0.3389], ["H", 0.8333, 0.0, 0.3389], ["H", 0.6667, 0.1667, 0.3389], ["H", 0.8333, 0.5, 0.3389], ["H", 0.0, 0.8333, 0.3389], ["H", 0.0, 0.3333, 0.3389], ["Si", 0.994, 0.4993, 0.0015], ["Si", 0.1638, 0.8338, 0.9991], ["Si", 0.9935, 0.0011, 0.0005], ["Si", 0.1659, 0.3334, 0.0002], ["Si", 0.3323, 0.6642, 0.9994], ["Si", 0.3269, 0.1623, 0.9993], ["Si", 0.5049, 0.5005, 0.9996], ["Si", 0.666, 0.8311, 0.9992], ["Si", 0.4982, 0.9955, 0.9995], ["Si", 0.6637, 0.3293, 0.0013], ["Si", 0.8336, 0.6684, 0.0024], ["Si", 0.8331, 0.1696, 0.9993], ["C", 0.1645, 0.6666, 0.0129], ["C", 0.3315, 0.998, 0.0131], ["C", 0.1635, 0.1661, 0.0134], ["C", 0.3354, 0.4988, 0.0126], ["C", 0.4988, 0.8301, 0.013], ["C", 0.4963, 0.3302, 0.0129], ["C", 0.6662, 0.6668, 0.0143], ["C", 0.8287, 0.001, 0.0135], ["C", 0.6652, 0.164, 0.0138], ["C", 0.8288, 0.4986, 0.0147], ["C", 0.0001, 0.836, 0.0138], ["C", 0.9996, 0.3344, 0.0135], ["Si", 0.1665, 0.6672, 0.0542], ["Si", 0.3328, 0.9993, 0.0541], ["Si", 0.1662, 0.1665, 0.0544], ["Si", 0.3341, 0.4998, 0.0541], ["Si", 0.5001, 0.8328, 0.0541], ["Si", 0.4989, 0.3326, 0.0543], ["Si", 0.6661, 0.6667, 0.0548], ["Si", 0.8319, 0.0003, 0.0544], ["Si", 0.6665, 0.1656, 0.0545], ["Si", 0.8323, 0.4995, 0.0552], ["Si", 0.0006, 0.8343, 0.0547], ["Si", 0.9998, 0.3331, 0.0545], ["C", 0.1667, 0.5, 0.0681], ["C", 0.3333, 0.8333, 0.0681], ["C", 0.1667, 1.0, 0.0681], ["C", 0.3333, 0.3333, 0.0681], ["C", 0.5, 0.6667, 0.0681], ["C", 0.5, 0.1667, 0.0681], ["C", 0.6667, 0.5, 0.0681], ["C", 0.8333, 0.8333, 0.0681], ["C", 0.6667, 1.0, 0.0681], ["C", 0.8333, 0.3333, 0.0681], ["C", 0.0, 0.6667, 0.0681], ["C", 0.0, 0.1667, 0.0681], ["Si", 0.1667, 0.5, 0.1092], ["Si", 0.3333, 0.8333, 0.1092], ["Si", 0.1667, 1.0, 0.1092], ["Si", 0.3333, 0.3333, 0.1092], ["Si", 0.5, 0.6667, 0.1092], ["Si", 0.5, 0.1667, 0.1092], ["Si", 0.6667, 0.5, 0.1092], ["Si", 0.8333, 0.8333, 0.1092], ["Si", 0.6667, 1.0, 0.1092], ["Si", 0.8333, 0.3333, 0.1092], ["Si", 0.0, 0.6667, 0.1092], ["Si", 0.0, 0.1667, 0.1092], ["C", 0.1667, 0.6667, 0.1228], ["C", 0.3333, 0.0, 0.1228], ["C", 0.1667, 0.1667, 0.1228], ["C", 0.3333, 0.5, 0.1228], ["C", 0.5, 0.8333, 0.1228], ["C", 0.5, 0.3333, 0.1228], ["C", 0.6667, 0.6667, 0.1228], ["C", 0.8333, 0.0, 0.1228], ["C", 0.6667, 0.1667, 0.1228], ["C", 0.8333, 0.5, 0.1228], ["C", 0.0, 0.8333, 0.1228], ["C", 0.0, 0.3333, 0.1228], ["Si", 0.1667, 0.6667, 0.1638], ["Si", 0.3333, 0.0, 0.1638], ["Si", 0.1667, 0.1667, 0.1638], ["Si", 0.3333, 0.5, 0.1638], ["Si", 0.5, 0.8333, 0.1638], ["Si", 0.5, 0.3333, 0.1638], ["Si", 0.6667, 0.6667, 0.1638], ["Si", 0.8333, 0.0, 0.1638], ["Si", 0.6667, 0.1667, 0.1638], ["Si", 0.8333, 0.5, 0.1638], ["Si", 0.0, 0.8333, 0.1638], ["Si", 0.0, 0.3333, 0.1638], ["C", 1.0, 0.5, 0.1773], ["C", 0.1667, 0.8333, 0.1773], ["C", 0.0, 0.0, 0.1773], ["C", 0.1667, 0.3333, 0.1773], ["C", 0.3333, 0.6667, 0.1773], ["C", 0.3333, 0.1667, 0.1773], ["C", 0.5, 0.5, 0.1773], ["C", 0.6667, 0.8333, 0.1773], ["C", 0.5, 1.0, 0.1773], ["C", 0.6667, 0.3333, 0.1773], ["C", 0.8333, 0.6667, 0.1773], ["C", 0.8333, 0.1667, 0.1773], ["Si", 1.0, 0.5, 0.2183], ["Si", 0.1667, 0.8333, 0.2183], ["Si", 0.0, 0.0, 0.2183], ["Si", 0.1667, 0.3333, 0.2183], ["Si", 0.3333, 0.6667, 0.2183], ["Si", 0.3333, 0.1667, 0.2183], ["Si", 0.5, 0.5, 0.2183], ["Si", 0.6667, 0.8333, 0.2183], ["Si", 0.5, 1.0, 0.2183], ["Si", 0.6667, 0.3333, 0.2183], ["Si", 0.8333, 0.6667, 0.2183], ["Si", 0.8333, 0.1667, 0.2183], ["C", 0.1667, 0.6667, 0.232], ["C", 0.3333, 0.0, 0.232], ["C", 0.1667, 0.1667, 0.232], ["C", 0.3333, 0.5, 0.232], ["C", 0.5, 0.8333, 0.232], ["C", 0.5, 0.3333, 0.232], ["C", 0.6667, 0.6667, 0.232], ["C", 0.8333, 0.0, 0.232], ["C", 0.6667, 0.1667, 0.232], ["C", 0.8333, 0.5, 0.232], ["C", 0.0, 0.8333, 0.232], ["C", 0.0, 0.3333, 0.232], ["H", 0.1667, 0.6667, 0.2552], ["H", 0.3333, 0.0, 0.2552], ["H", 0.1667, 0.1667, 0.2552], ["H", 0.3333, 0.5, 0.2552], ["H", 0.5, 0.8333, 0.2552], ["H", 0.5, 0.3333, 0.2552], ["H", 0.6667, 0.6667, 0.2552], ["H", 0.8333, 0.0, 0.2552], ["H", 0.6667, 0.1667, 0.2552], ["H", 0.8333, 0.5, 0.2552], ["H", 0.0, 0.8333, 0.2552], ["H", 0.0, 0.3333, 0.2552], ["N", 0.2903, 0.4242, 0.9045], ["Nb", 0.8165, 0.3372, 0.657], ["N", 0.5685, 0.2711, 0.8243], ["Y", 0.1685, 0.6571, 0.9387], ["O", 0.1757, 0.3486, 0.6289], ["O", 0.7173, 0.6184, 0.8637], ["O", 0.4316, 0.3929, 0.745], ["Nb", 0.5719, 0.5715, 0.7639], ["N", 0.5015, 0.004, 0.631], ["O", 0.6755, 0.8247, 0.9636], ["N", 0.8431, 0.6741, 0.6321], ["O", 0.6392, 0.1782, 0.6749], ["O", 0.0474, 0.7528, 0.7318], ["O", 0.2996, 0.0637, 0.9084], ["Nb", 0.4409, 0.0988, 0.6552], ["N", 0.0086, 0.4133, 0.9169], ["O", 0.2308, 0.0837, 0.7244], ["O", 0.4213, 0.5992, 0.8524], ["Nb", 0.0574, 0.3327, 0.7903], ["O", 0.0039, 0.0012, 0.6294], ["O", 0.578, 0.6717, 0.9127], ["O", 0.416, 0.8577, 0.8043], ["O", 0.2458, 0.9983, 0.8224], ["Nb", 0.3326, 0.3104, 0.7098], ["O", 0.8723, 0.9976, 0.6836], ["O", 0.3218, 0.2387, 0.8606], ["Nb", 0.4018, 0.6161, 0.8927], ["O", 0.8366, 0.6745, 0.9668], ["O", 0.1259, 0.2452, 0.7042], ["Y", 0.0922, 0.9654, 0.933], ["O", 0.1739, 0.832, 0.6282], ["O", 0.0029, 0.7092, 0.8011], ["O", 0.546, 0.5594, 0.8041], ["O", 0.0129, 0.1206, 0.9136], ["O", 0.23, 0.3771, 0.8065], ["O", 0.7527, 0.0619, 0.7287], ["O", 0.3226, 0.655, 0.9644], ["Y", 0.968, 0.5743, 0.7634], ["Nb", 0.2271, 0.9139, 0.7178], ["O", 0.0301, 0.8586, 0.6829], ["O", 0.4979, 0.9921, 0.9643], ["O", 0.0211, 0.9461, 0.7689], ["O", 0.321, 0.9456, 0.681], ["Nb", 0.9348, 0.2251, 0.7229], ["O", 0.7343, 0.7191, 0.7486], ["O", 0.1843, 0.602, 0.6826], ["O", 0.3104, 0.7186, 0.9008], ["Nb", 0.7965, 0.0044, 0.8276], ["Y", 0.9096, 0.868, 0.721], ["O", 0.5412, 0.5122, 0.9638], ["Y", 0.613, 0.4922, 0.6649], ["Nb", 0.3526, 0.6221, 0.6691], ["O", 0.3408, 0.1582, 0.6294], ["Nb", 0.4744, 0.0355, 0.8233], ["O", 0.0339, 0.2145, 0.7579], ["O", 0.9238, 0.2768, 0.6816], ["O", 0.8562, 0.8087, 0.9166], ["O", 0.5675, 0.112, 0.7795], ["Y", 0.0519, 0.6885, 0.6607], ["O", 0.164, 0.3346, 0.9644], ["N", 0.695, 0.8419, 0.6328], ["Nb", 0.8428, 0.8109, 0.8714], ["O", 0.7464, 0.4861, 0.9212], ["O", 0.3579, 0.9021, 0.7409], ["O", 0.9719, 0.4798, 0.63], ["O", 0.8284, 0.4849, 0.6786], ["O", 0.4661, 0.6732, 0.7629], ["N", 0.9024, 0.8902, 0.8313], ["O", 0.4478, 0.2672, 0.6852], ["O", 0.5009, 0.5036, 0.6293], ["O", 0.6463, 0.0533, 0.8372], ["Nb", 0.2604, 0.0512, 0.8677], ["O", 0.3163, 0.1493, 0.9639], ["O", 0.7361, 0.7067, 0.6867], ["O", 0.0629, 0.9066, 0.8779], ["O", 0.8373, 0.1735, 0.6309], ["O", 0.9517, 0.1872, 0.8207], ["Y", 0.6672, 0.9842, 0.6664], ["O", 0.8391, 0.1828, 0.963], ["Nb", 0.0493, 0.8962, 0.8044], ["Y", 0.5561, 0.9168, 0.758], ["O", 0.3411, 0.6621, 0.6293], ["O", 0.7512, 0.9209, 0.8727], ["O", 0.7001, 0.1828, 0.9171], ["O", 0.9259, 0.3777, 0.7361], ["O", 0.1529, 0.8302, 0.9627], ["Y", 0.4846, 0.1414, 0.9378], ["O", 0.974, 0.4979, 0.9661], ["O", 0.4875, 0.7938, 0.6854], ["O", 0.6593, 0.3307, 0.6303], ["O", 0.9786, 0.0045, 0.9655], ["N", 0.392, 0.4805, 0.6884], ["Y", 0.7813, 0.9942, 0.932], ["O", 0.7184, 0.9382, 0.7924], ["O", 0.1416, 0.5375, 0.7824], ["O", 0.6649, 0.3175, 0.9657], ["Nb", 0.8253, 0.3557, 0.9352], ["Y", 0.0484, 0.1863, 0.6578], ["Nb", 0.6766, 0.3062, 0.7908], ["O", 0.4116, 0.0078, 0.8629], ["Nb", 0.6976, 0.6218, 0.9373], ["O", 0.7046, 0.4681, 0.7685], ["Y", 0.356, 0.6223, 0.8061], ["Nb", 0.1164, 0.3169, 0.9248], ["O", 0.8738, 0.362, 0.7949], ["Y", 0.5141, 0.4406, 0.8441], ["Nb", 0.8414, 0.8249, 0.6538]]}, "definitions": "The barrier for holes is the channel's valence edge less the insulator's, and that for electrons is the insulator's conduction edge less the channel's. By our own rule, the glass's valence edge passes over one filled level for every 20 anions, which in oxides usually puts it 0.2 to 0.7 eV under the highest, and with nitrogen can put it further. Its conduction edge passes over up to as many empty levels that are spread over fewer than ten atoms.", "run_times": ["r²SCAN and HSE06 on the channel's crystal (8 atoms): 8 s on 16 vCPUs (Intel Xeon).", "melt, quench and vibrations of the glass with PET-MAD, 6 runs (105 atoms): 1,678 to 1,770 s each on 4 vCPUs (AMD EPYC).", "r²SCAN relaxation of the glass in the DFT code, 6 runs (105 atoms): 185 to 627 s each on 16 vCPUs (AMD EPYC, Intel Xeon).", "levels of the glass in the DFT code, once with HSE06 and twice with dielectric-dependent PBE0, 6 runs (105 atoms): 272 to 821 s each on 16 vCPUs (AMD EPYC, Intel Xeon).", "melt and quench of the insulator on the channel with PET-MAD, 10 runs (275 atoms): 678 to 1,442 s each on 16 vCPUs (AMD EPYC, Intel Xeon).", "r²SCAN relaxation of the stack in the DFT code, 10 runs (371 atoms): 176 to 492 s each on 16 vCPUs (AMD EPYC, Intel Xeon)."]}